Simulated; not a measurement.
{"formula": "PdAuZnGa", "space_group": "F-43m", "property": "Mössbauer parameters", "of": {"nucleus": "197Au"}, "method": {"name": "r²SCAN", "program": "dft", "known_error": "In our tests on ten salts, and no alloy, its splittings missed the measured ones by 0.4 mm/s on average, and by as much where they were small."}, "notes": ["The parameters are for atoms at rest. They are calculated with harder PAW data than usual. Velocities are for the γ ray of 77.3 keV.", "The values leave out spin–orbit coupling."], "values": {"sites": {"Au": {"isomer_shift_mm_per_s": null, "quadrupole_splitting_mm_per_s": 0}}}, "structure": {"cell": {"a": 6.222}, "sites": [["Pd", "4a", 0, 0, 0], ["Au", "4b", 0.5, 0.5, 0.5], ["Zn", "4c", 0.25, 0.25, 0.25], ["Ga", "4d", 0.75, 0.75, 0.75]], "relaxed_in": "r²SCAN", "starting_structure": "a calculated one from the Alexandria database"}, "ground_state": {"method": "r²SCAN", "program": "dft", "energy_above_hull_meV_per_atom": 87, "magnetic_order": "none"}, "notes_on_the_results": {"notes": ["At Au the isomer shift comes out as +2.16 mm/s.", "By Löwdin's projections, Au's d orbitals hold 9.66 electrons. These counts move charge from anions to cations, so they compare only between sites with like neighbours, and to about 0.03 electron.", "The isomer shift is against a source in Pt, from the density at the nucleus by a straight line that is fitted to the measured shifts of 12 sites. It misses those by nearly a fifth of their range, so the shift isn't given as a value."]}, "run_times": {"this_property": ["r²SCAN single point with electric field gradients, 2 runs (4 atoms, 800 eV cutoff): 38 s (19×19×19 k-mesh) and 1.8 min (26×26×26 k-mesh) on 4 vCPUs (AMD EPYC).", "r²SCAN single point (4 atoms, 15×15×15 k-mesh): 13 s on 4 vCPUs (AMD EPYC).", "Together these used 11 vCPU-minutes."]}}